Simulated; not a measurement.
{"formula": "La2MgZn3Ge4", "space_group": "P-4m2", "property": "Bader charges", "method": {"name": "r²SCAN, with Bader's analysis of the density", "program": "our DFT code", "known_error": "In our tests on over 100 crystals, our DFT code's and VASP's mean charges of an element differed by 0.01 e in the median, and by about 0.3 e at most, in perchlorates, where our DFT code's match a calculation with all the electrons."}, "notes": ["Sites are numbered by element in the order of the structure's list, and are given only where an element's atoms differ by 0.05 e or more.", "A Bader charge is not an oxidation state: in a salt it's usually smaller, and in an alloy it also counts how the atoms share the space.", "Our own script averages the atoms' charges, and gives any maximum of the density on a bond between two like atoms of a non-metal or metalloid to those atoms.", "Electrons between the atoms, as in an electride, count as an atom's unless the density has a maximum there."], "structure": {"cell": {"a": 4.465, "c": 10.314}, "sites": [["La", "2g", 0, 0.5, 0.2677], ["Mg", "1a", 0, 0, 0], ["Zn", "1b", 0.5, 0.5, 0], ["Zn", "2g", 0, 0.5, 0.6195], ["Ge", "1c", 0.5, 0.5, 0.5], ["Ge", "1d", 0, 0, 0.5], ["Ge", "2g", 0, 0.5, 0.8576]], "relaxed_in": "r²SCAN", "starting_structure": "a calculated one from the Alexandria database"}, "values": {"mean_charges_e": {"La": 1.5, "Mg": 1.54, "Zn": 0.02, "Ge": -1.15}, "charges_of_unlike_sites_e": {"Ge1": -0.71, "Ge2": -0.7, "Ge3": -1.6}, "mean_basin_volumes_Å3": {"La": 23.5, "Mg": 6.6, "Zn": 16.1, "Ge": 25.9}}, "ground_state": {"method": "r²SCAN", "program": "our DFT code", "energy_above_hull_meV_per_atom": 41, "magnetic_order": "none"}, "run_times": {"this_property": ["Our DFT code, r²SCAN single point with Bader charges (10 atoms, 432 k-points): 46 s on 4 vCPUs (AMD EPYC)."]}}